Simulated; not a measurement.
{"formula": "Ba2Ru3O10", "space_group": "C2/m", "property": "lattice thermal conductivity", "of": {"temperature_K": 300}, "method": {"name": "harmonic phonons by finite displacements in r²SCAN", "program": "Our DFT code for the forces and phonopy 4.13 for the interpolation, with our own scripts for the force constants and sums", "known_error": "In our tests of r²SCAN, 11 of 136 crystals with a measured structure had an imaginary mode, and in 7 crystals whose lowest mode was at 20i to 73i cm⁻¹, VASP's lay within 9 cm⁻¹ of it."}, "notes": ["Wavevectors q are in the reciprocal axes of the conventional cell.", "The remaining notes are on the crystal's structure and ground state.", "r²SCAN can choose the wrong magnetic order, or give one to a crystal that really has none."], "caution": "Some of these results are doubtful; see the notes after them.", "values": {"conductivity_W_per_m_K": null}, "structure": {"cell": {"a": 11.756, "b": 5.762, "c": 6.516, "beta": 104.77}, "sites": [["Ba", "4i", 0.3274, 0, 0.8476], ["Ru", "2a", 0, 0, 0], ["Ru", "4h", 0, 0.2362, 0.5], ["O", "4i", 0.1232, 0, 0.5428], ["O", "4i", 0.1584, 0, 0.088], ["O", "4i", 0.3939, 0, 0.4663], ["O", "8j", 0.0106, 0.2492, 0.8026]], "relaxed_in": "r²SCAN", "starting_structure": "a calculated one from the Open Quantum Materials Database"}, "ground_state": {"method": "r²SCAN", "program": "our DFT code", "energy_above_hull_meV_per_atom": 61, "magnetic_order": "antiferromagnetic"}, "notes_on_the_results": {"notes": ["No conductivity was calculated, since the Boltzmann equation needs every phonon to be real.", "With so small a gap the electrons are smeared by 0.15 eV, as a metal's are, which can put some of them across it.", "There are imaginary modes at 4 of the 6 wavevectors that were calculated. The lowest calculated mode is 70i cm⁻¹ at q = (1/2, 1/2, 0). It has 71% of its kinetic energy on Ru and 27% on O, and moves the atoms mostly along c. O moves furthest. So the crystal would distort at 0 K, unless zero-point motion prevents it. Heat can make such a structure stable, which harmonic phonons can't show.", "The remaining notes are on the crystal's structure and ground state.", "Another structure of this formula, one built by analogy with a form of Ba₂Os₃O₁₀, in space group C2/m too but with its atoms arranged differently, lies 36 meV per atom below the crystal.", "Against the structure on which the magnetic orders were first compared, the lowest one's relaxation strains the crystal by up to 3.4% and shifts atoms by up to 0.10 Å.", "Without a U, the gap in r²SCAN of a compound with moments on an open d shell can be several times too narrow.", "The ground state leaves out spin–orbit coupling, which is strong on Ru, and can change or remove the moments, and with them the order and any gap."]}, "run_times": {"this_property": ["Our DFT code, r²SCAN single point, 122 runs (spin-polarised): from 94 s (30 atoms, 96 k-points) to 4.4 min (60 atoms, 48 k-points) on 16 vCPUs (AMD EPYC), summing to 6.1 h.", "phonopy, phonon spectrum and thermal properties from given force constants (15 atoms): 2 s on 4 vCPUs (AMD EPYC).", "phonopy, phonon density of states from given force constants (15 atoms): 2 s on 4 vCPUs (AMD EPYC).", "Together these used 98 vCPU-hours."]}}